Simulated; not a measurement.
{"formula": "Se", "space_group": "P3_121", "property": "Raman spectrum", "method": {"name": "harmonic modes at Γ, from force constants by displacements in r²SCAN+rVV10, and Born charges and Raman tensors by perturbation theory in r²SCAN, with Placzek's formula for a powder's areas at 532 nm and 300 K, off resonance", "program": "The DFT code, with our own scripts for the modes, their symmetries and their areas", "known_error": "In our tests on 40 insulators, half of 110 measured Raman lines were met within 1.4%, and nine in ten within 7%; the line of largest area was the one that is measured strongest in 8 of 10 crystals (whose spectra we took from memory), and no efficiency was set against a measured one."}, "notes": ["Strongest means of largest area. Widths aren't calculated, and a narrow line may stand taller.", "Only a few kinds of bond are examined in naming a mode's motion, so it may also stretch others.", "Polar modes are given at their transverse frequencies, with only the Raman area that is scattered within about 15 cm⁻¹ of those. Their longitudinal and oblique waves scatter at other frequencies, and are left out of the lines, the total and the shares."], "caution": "Some of these results are doubtful; see the notes after them.", "structure": {"cell": {"a": 4.299, "c": 5.036}, "sites": [["Se", "3a", 0.2282, 0, "1/3"]], "relaxed_in": "r²SCAN+rVV10", "starting_structure": "a measured one from the Crystallography Open Database"}, "values": {"lines_allowed_by_symmetry": 3, "strongest_line_cm-1": 222, "strongest_line_percent_of_area": 45, "strongest_line_efficiency_1e-9_per_cm_per_sr": 37000, "total_efficiency_1e-9_per_cm_per_sr": 83000, "lines": [{"frequency_cm-1": 144, "symmetry": "E", "area_percent_of_strongest": 20}, {"frequency_cm-1": 222, "symmetry": "E", "area_percent_of_strongest": 100, "kinetic_energy_and_motion": "stretches Se–Se"}, {"frequency_cm-1": 231, "symmetry": "A1", "area_percent_of_strongest": 100, "kinetic_energy_and_motion": "stretches Se–Se"}], "optical_modes_by_where_symmetry_allows_them": {"Raman": "A1", "infrared": "A2", "Raman and infrared": "2E"}, "mean_electronic_permittivity": 10.7}, "measured": ["Measured: electronic permittivity 13.3 (along c, 298 K, crystalline).", "Measured: electronic permittivity 6.6 (in the basal plane, crystalline, infrared)."], "ground_state": {"method": "r²SCAN+rVV10", "program": "dft", "energy_above_hull_meV_per_atom": 0, "magnetic_order": "none"}, "notes_on_the_results": {"notes": ["The line at 231 cm⁻¹ is 100% as strong as the strongest, so a small error could make them change places.", "With a least direct gap of only 1.21 eV in r²SCAN+rVV10, the Raman strengths are rough, and in our test a gap of 1.2 eV gave ZnO the wrong strongest line. They grow fast as a gap narrows, so any error in the gap shows in them, and a laser of 2.33 eV that is near the real gap, or above it, gives other strengths, by resonance.", "A separate calculation of its harmonic spectrum, by frozen waves, found no imaginary mode at its own wavevectors.", "The remaining notes are on the crystal's structure and ground state.", "At its size, the gap in r²SCAN+rVV10 is typically 20 to 40% too narrow, by our tests, and can be under half the real one."]}, "run_times": {"this_property": ["r²SCAN+rVV10 finite-difference Γ-point phonons with their ground state (3 atoms, 288 k-points): 12 s on 16 vCPUs (AMD EPYC).", "r²SCAN DFPT permittivity and Born charges with their ground state (3 atoms, 288 k-points, 12×12×12 k-mesh for the density and further k-points of its own for the field's response): 95 s on 4 vCPUs (AMD EPYC).", "r²SCAN DFPT Raman tensors and χ⁽²⁾ with their ground state (3 atoms, 180 k-points, 1,859-point k-mesh for the density and further k-points of its own for the field's response): 92 s on 16 vCPUs (AMD EPYC).", "Together these used 34 vCPU-minutes."]}}